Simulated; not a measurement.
{"material": "A free film of tetragonal (P4₂/nmc) HfO2 with (101) faces, 6 layers of cations thick, at its crystal's own lattice, bare, doped with 1 × (2 Sc for Hf and 1 O vacancy) in the cell", "series": ["A free film of tetragonal (P4₂/nmc) HfO2 with (101) faces, 6 layers of cations thick, at its crystal's own lattice, bare, doped with 1 × (a dopant's neutral group) in the cell. What changes is the dopant.", "A free film of HfO2, 6 layers of cations thick, with 4 in each, at its crystal's own lattice, doped with 1 × (2 Sc for Hf and 1 O vacancy) in the cell. What changes is the phase and its face.", "A free film of a compound in the phase tetragonal (P4₂/nmc) with (101) faces, 6 layers of cations thick, at its crystal's own lattice, bare, doped with 1 × (2 Sc for the host's cation and 1 O vacancy) in the cell. What changes is the compound."], "method": "Plane-wave PAW DFT in VASP 6.6.1, with static nuclei and a 600 eV cutoff, on a neutral periodic film of Hf22Sc2O47 with 14 Å of vacuum and a dipole correction. It was cut from the crystal's r²SCAN+rVV10 structure (indexed on a cell of 3.565, 3.565 and 5.157 Å at 90.0°, 90.0° and 90.0°), with a face of 7.131 × 7.212 Å at 60.4°. Energies are on a 1×2 k-mesh that is shifted off Γ. Levels are on a 2×2 one with Γ, which can miss a band's edge, and so are HSE06's energies, as differences from r²SCAN+rVV10's. One-shot HSE06 is HSE06's energy and levels on r²SCAN+rVV10's orbitals, without self-consistency. There is no vibrational energy, substrate or electrode. The cell has 24 cation sites, 4 in each layer, so the dopants aren't dilute. At each depth the learned potential PET-MAD, with an electrostatic term of ours, searched their sites and surroundings, from the undoped film's r²SCAN+rVV10 structure. The dopants stay in the named layers of cations, or for an anion beside them, and anything that only balances their charge may lie about a layer further. The middle is only 2 layers under a face's, so it isn't the bulk. It is both central layers, which dopants may share, so the sign of the vacuum's step there can depend on which the search took. r²SCAN+rVV10 relaxed the lowest few, with every atom free and steps from PET-MAD, and the other functionals' values are single points on the lowest that keeps the phase, or failing that the lowest. For the solution energy the undoped film takes up 2 cations of bixbyite Sc2O3 and gives off 2 cations of monoclinic HfO2. By our own mark, a doped film keeps its phase if the bonds of the half of its cations that lie furthest from the dopants are, as vectors, within 0.16 Å of the undoped film's on average.", "known_errors": ["r²SCAN+rVV10's segregation energies, against 4 estimated from annealed surfaces (Y in ZrO2 and Al2O3, Ca in MgO and Mg in Al2O3): 143% off on average (our mark is 50%), and 3 are too large in size; 4 of 4 have the right sign. This missed our marks. Their trends across dopants, and the solution energies, are unchecked.", "The crystals' ionisation energies in HSE06, one-shot or self-consistent, against 9 from photoemission on oxides and GaN: 7% off on average (our mark is 10%), and 3 are too large in size; the changes between them are 71% off (mark 50%), and 24 of 27 go the right way. This missed our marks.", "A search with twice the effort, from another seed, found a lower form, by over 0.05 eV a cell, in 3 of 35 of the dopants' depths that keep their phase. The largest gain was 1.05 eV a cell, or 70% of their mean solution energy.", "In PBEsol, Quantum ESPRESSO's energies for each area differ from VASP's by 1.1% on average, in 82 of our bare films.", "On average over the 348 of our bare HfO2 films that had both, one-shot HSE06 differs from self-consistent HSE06 by 0.3% in the energy for each area, +0.05 eV (+0.6%) in the ionisation energy and +0.13 eV (+2.5%) in the gap.", "Another code, our DFT code, with its own PAW files, puts the polar, antipolar and tetragonal crystals' r²SCAN+rVV10 energies over the monoclinic's within 2.1 meV per cation of VASP's, and within 3.5%.", "A dopant's own empty level may be further off. One-shot gaps are wider than self-consistent ones by 10% in TiO2, 32% in CeO2, and within 5% of them in our other compounds that had both.", "A doped film often has several nearly tied forms, and which is lowest can change the vacuum's step by 1 eV, or as much as its whole size."], "doubts": ["Some of these results are doubtful; see the notes after them."], "thickness_at_the_crystal's_density_nm": 1.76, "segregation_energy_eV_per_Sc": {"about": "The film's energy with the dopants there, over that with them in its middle.", "in the top layer": {"r²SCAN+rVV10": -0.41, "r²SCAN": -0.391, "PBEsol": -0.345, "LDA": -0.336, "one-shot HSE06": -0.37, "methods_agree_on_the_sign": "yes"}, "in the second layer": {"r²SCAN+rVV10": 0.08, "r²SCAN": 0.125, "PBEsol": 0.06, "LDA": -0.003, "one-shot HSE06": 0.158, "methods_agree_on_the_sign": "too close to tell"}}, "about_the_edges": "Against the vacuum beside each face. The film's own edges are its last filled and first empty levels, wherever in the film they lie.", "the_undoped_film's_own_edges_eV": {"r²SCAN+rVV10": {"top": {"ionisation_energy": 7.16, "electron_affinity": 2.4}, "bottom": {"ionisation_energy": 7.15, "electron_affinity": 2.4}, "gap": 4.76}, "one-shot HSE06": {"top": {"ionisation_energy": 7.91, "electron_affinity": 1.93}, "bottom": {"ionisation_energy": 7.9, "electron_affinity": 1.93}, "gap": 5.97}}, "about_the_sites": "Coordinations are Hoppe's effective ones, with their weighted bond lengths, and charges are Bader's. A vacancy's place is the undoped film's O site that is left over when the others are paired with the doped film's anions. Those often move so that two or more sites share the vacancy, and another of them, a few Å away, could then as well have been given.", "with_the_dopants": {"in the top layer": {"search": "PET-MAD relaxed 805 starts, of which 445 left the phase, and r²SCAN+rVV10 relaxed 8. Of PET-MAD's starts, 9 came from the forms that like dopants or hosts take. The others ended +0.00 (out of the phase), +0.00 (out of the phase), +0.00 (out of the phase), +0.00 (out of the phase), +0.00 (out of the phase), +0.00 (out of the phase) and +0.67 (out of the phase) eV from this one.", "r²SCAN+rVV10_change_in_the_bonds_far_from_them_A": 0.49, "that_change_in_each_layer_from_the_top_A": [0.49, 0.48, 0.49, 0.49, 0.5, 0.48], "solution_energy_eV_per_Sc": {"r²SCAN+rVV10": -0.62, "r²SCAN": -0.702, "PBEsol": -0.549, "LDA": -0.411, "one-shot HSE06": -0.748, "methods_agree_on_the_sign": "yes"}, "change_from_the_undoped_film_in_the_top's_vacuum_over_the_bottom's_eV": {"r²SCAN+rVV10": 1.97, "r²SCAN": 1.98, "PBEsol": 1.76, "LDA": 1.75}, "the_film's_own_edges_eV": {"r²SCAN+rVV10": {"top": {"ionisation_energy": 6.8, "electron_affinity": 4.14}, "bottom": {"ionisation_energy": 4.83, "electron_affinity": 2.16}, "gap": 2.67}, "one-shot HSE06": {"top": {"ionisation_energy": 7.55, "electron_affinity": 3.71}, "bottom": {"ionisation_energy": 5.57, "electron_affinity": 1.74}, "gap": 3.83}}, "r²SCAN+rVV10_sites": [{"what": "Sc", "depth_under_the_top_layer_A": -0.1, "coordination": 5.3, "bond_A": 2.128, "bader_charge_e": 2.12}, {"what": "Sc", "depth_under_the_top_layer_A": 0.19, "distances_to_those_before_A": [3.49], "coordination": 5.7, "bond_A": 2.171, "bader_charge_e": 2.12}, {"what": "O vacancy", "depth_under_the_top_layer_A": 0.72, "distances_to_those_before_A": [2.35, 4.0]}]}, "in the second layer": {"search": "PET-MAD relaxed 983 starts, of which 536 left the phase, and r²SCAN+rVV10 relaxed 6. Of PET-MAD's starts, 9 came from the forms that like dopants or hosts take. The others ended -0.85 (out of the phase), -0.84 (out of the phase), -0.71 (out of the phase), +0.00 and +0.16 eV from this one.", "r²SCAN+rVV10_change_in_the_bonds_far_from_them_A": 0.01, "that_change_in_each_layer_from_the_top_A": [0.5, 0.3, 0.1, 0.03, 0.01, 0.0], "solution_energy_eV_per_Sc": {"r²SCAN+rVV10": -0.131, "r²SCAN": -0.186, "PBEsol": -0.144, "LDA": -0.078, "one-shot HSE06": -0.219, "methods_agree_on_the_sign": "yes"}, "change_from_the_undoped_film_in_the_top's_vacuum_over_the_bottom's_eV": {"r²SCAN+rVV10": -0.92, "r²SCAN": -0.92, "PBEsol": -0.85, "LDA": -0.84}, "the_film's_own_edges_eV": {"r²SCAN+rVV10": {"top": {"ionisation_energy": 6.23, "electron_affinity": 1.79}, "bottom": {"ionisation_energy": 7.16, "electron_affinity": 2.71}, "gap": 4.44}, "one-shot HSE06": {"top": {"ionisation_energy": 6.98, "electron_affinity": 1.51}, "bottom": {"ionisation_energy": 7.9, "electron_affinity": 2.43}, "gap": 5.47}}, "r²SCAN+rVV10_sites": [{"what": "Sc", "depth_under_the_top_layer_A": 2.86, "coordination": 6.6, "bond_A": 2.192, "bader_charge_e": 2.14}, {"what": "Sc", "depth_under_the_top_layer_A": 2.83, "distances_to_those_before_A": [3.61], "coordination": 6.8, "bond_A": 2.19, "bader_charge_e": 2.14}, {"what": "O vacancy", "depth_under_the_top_layer_A": 0.63, "distances_to_those_before_A": [4.11, 4.15]}]}, "in the middle": {"search": "PET-MAD relaxed 602 starts, of which 600 left the phase, and r²SCAN+rVV10 relaxed 5. Of PET-MAD's starts, 12 came from the forms that like dopants or hosts take. None kept it in PET-MAD's first search, so one of DFT's starts had the dopants simply put in the undoped film. The others ended +0.06 (out of the phase), +1.12 (out of the phase), +1.12 (out of the phase) and +1.14 (out of the phase) eV from this one.", "r²SCAN+rVV10_change_in_the_bonds_far_from_them_A": 0.52, "that_change_in_each_layer_from_the_top_A": [0.54, 0.53, 0.55, 0.52, 0.52, 0.49], "solution_energy_eV_per_Sc": {"r²SCAN+rVV10": -0.211, "r²SCAN": -0.311, "PBEsol": -0.204, "LDA": -0.075, "one-shot HSE06": -0.377, "methods_agree_on_the_sign": "yes"}, "change_from_the_undoped_film_in_the_top's_vacuum_over_the_bottom's_eV": {"r²SCAN+rVV10": 0.22, "r²SCAN": 0.22, "PBEsol": 0.2, "LDA": 0.2}, "the_film's_own_edges_eV": {"r²SCAN+rVV10": {"top": {"ionisation_energy": 6.72, "electron_affinity": 2.39}, "bottom": {"ionisation_energy": 6.5, "electron_affinity": 2.17}, "gap": 4.33}, "one-shot HSE06": {"top": {"ionisation_energy": 7.47, "electron_affinity": 1.96}, "bottom": {"ionisation_energy": 7.25, "electron_affinity": 1.74}, "gap": 5.51}}, "r²SCAN+rVV10_sites": [{"what": "Sc", "depth_under_the_top_layer_A": 8.69, "coordination": 6.6, "bond_A": 2.169, "bader_charge_e": 2.14}, {"what": "Sc", "depth_under_the_top_layer_A": 5.73, "distances_to_those_before_A": [4.97], "coordination": 6.5, "bond_A": 2.145, "bader_charge_e": 2.13}, {"what": "O vacancy", "depth_under_the_top_layer_A": 6.45, "distances_to_those_before_A": [4.22, 2.26]}]}}, "r²SCAN+rVV10_structure_with_the_dopants_in_the_top_layer": {"cell_A": [[7.131, 0.0, 0.0], [3.565, 6.269, 0.0], [0.0, 0.0, 30.6]], "fractional_positions": {"O": "0.1256 0.2969 0.7712; 0.1018 0.7745 0.7651; 0.6659 0.1758 0.7649; 0.6373 0.7929 0.7616; 0.2603 0.9652 0.7215; 0.7807 0.4415 0.7174; 0.3193 0.4267 0.7152; 0.9482 0.6985 0.6834; 0.5042 0.0352 0.6762; 0.9260 0.0938 0.6718; 0.4394 0.6523 0.6688; 0.1001 0.3136 0.6477; 0.5748 0.2973 0.6274; 0.1195 0.7812 0.6171; 0.7176 0.7007 0.6150; 0.3190 0.0118 0.5886; 0.8467 0.3183 0.5787; 0.2589 0.4210 0.5744; 0.7751 0.9695 0.5718; 0.4390 0.6294 0.5503; 0.9147 0.6066 0.5298; 0.4597 0.0979 0.5200; 0.0689 0.0103 0.5178; 0.6589 0.3250 0.4916; 0.1869 0.6311 0.4814; 0.5982 0.7354 0.4776; 0.1146 0.2832 0.4757; 0.7818 0.9418 0.4542; 0.2552 0.9200 0.4332; 0.8004 0.4130 0.4230; 0.4094 0.3237 0.4206; 0.9993 0.6391 0.3946; 0.5285 0.9442 0.3851; 0.9367 0.0514 0.3810; 0.4561 0.5958 0.3786; 0.1220 0.2553 0.3575; 0.5946 0.2343 0.3359; 0.1421 0.7308 0.3260; 0.7488 0.6402 0.3235; 0.3477 0.9438 0.2991; 0.8633 0.2662 0.2875; 0.2746 0.3746 0.2865; 0.7986 0.9134 0.2833; 0.4771 0.5567 0.2493; 0.9457 0.5605 0.2359; 0.4798 0.0532 0.2319; 0.1015 0.9569 0.2288", "Sc": "0.9509 0.1291 0.7470; 0.4352 0.6490 0.7375", "Hf": "0.9619 0.6065 0.7467; 0.4380 0.1190 0.7436; 0.2481 0.9763 0.6536; 0.2536 0.4868 0.6510; 0.7669 0.4303 0.6508; 0.7746 0.9453 0.6416; 0.5840 0.2938 0.5565; 0.5946 0.7983 0.5539; 0.1039 0.7451 0.5503; 0.1158 0.2567 0.5473; 0.9227 0.6048 0.4595; 0.9358 0.1134 0.4571; 0.4435 0.0607 0.4541; 0.4570 0.5698 0.4501; 0.2641 0.9188 0.3631; 0.2730 0.4302 0.3599; 0.7857 0.3750 0.3565; 0.7964 0.8847 0.3539; 0.5927 0.2349 0.2683; 0.6329 0.7416 0.2617; 0.1220 0.7022 0.2601; 0.1476 0.1820 0.2575"}}, "notes_on_the_results": {"doubts": ["No film that was relaxed with the dopants in the top layer keeps its phase: the bonds far from them change by 0.49 Å. So the values there, and the segregation energies that count from them, include that rearrangement of the film, and depend on the search.", "The film with the dopants in the second layer is only metastable. Another, in which the bonds far from them change by 0.49 Å, lies 0.85 eV a cell lower in r²SCAN+rVV10. No barrier towards the lower film was calculated, so this one may only rest on a shoulder on the way there.", "No film that was relaxed with the dopants in the middle keeps its phase: the bonds far from them change by 0.52 Å. So the values there, and the segregation energies that count from them, include that rearrangement of the film, and depend on the search.", "The undoped film may have such a lower form too, whether or not its own record has found one, so this doesn't show that the dopants cause it."]}, "run_times": ["a crystal's r²SCAN+rVV10 relaxation in VASP, with steps from PET-MAD (12 atoms): 264 s on 8 vCPUs (AMD EPYC).", "a search of the faces with the learned potential PET-MAD, 2 runs (72 atoms): 217 to 561 s each on 16 vCPUs (AMD EPYC).", "a film's r²SCAN+rVV10 relaxation in VASP, with steps from PET-MAD, 36 runs (71 to 72 atoms): 336 to 3,372 s each on 16 vCPUs (AMD EPYC, Intel Xeon).", "a search of the dopants' sites with the learned potential PET-MAD, 12 runs (71 atoms): 246 to 991 s each on 32 vCPUs (AMD EPYC, Intel Xeon).", "a search of the dopants' sites with the learned potential PET-MAD, 6 runs (71 atoms): 111 to 150 s each on 8 vCPUs (AMD EPYC, Intel Xeon).", "a film's single points in VASP, in r²SCAN+rVV10, r²SCAN, PBEsol and the LDA, with Bader's charges by critic2, 4 runs (71 to 72 atoms): 1,618 to 2,189 s each on 16 vCPUs (AMD EPYC, Intel Xeon).", "a film's one-shot HSE06 single point in VASP, after one in r²SCAN+rVV10, 4 runs (71 to 72 atoms): 1,028 to 1,210 s each on 32 vCPUs (AMD EPYC, Intel Xeon).", "a crystal's single points in VASP, in r²SCAN+rVV10, r²SCAN, PBEsol and the LDA, with Bader's charges by critic2 (12 atoms): 244 s on 8 vCPUs (AMD EPYC).", "a crystal's one-shot HSE06 single point in VASP, after one in r²SCAN+rVV10, 2 runs (12 atoms): 135 to 234 s each on 8 vCPUs (AMD EPYC).", "a crystal's r²SCAN+rVV10 relaxation in VASP, with steps from PET-MAD, 2 runs (12 to 40 atoms): 473 to 2,091 s each on 16 vCPUs (AMD EPYC).", "a crystal's single points in VASP, in r²SCAN+rVV10, r²SCAN, PBEsol and the LDA, with Bader's charges by critic2, 2 runs (12 to 40 atoms): 176 to 1,396 s each on 16 vCPUs (AMD EPYC).", "a crystal's one-shot HSE06 single point in VASP, after one in r²SCAN+rVV10 (40 atoms): 729 s on 16 vCPUs (AMD EPYC)."]}